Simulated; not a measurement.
{"formula": "ScMnAl", "space_group": "Imma", "property": "vacancy", "of": {"defect": "Al vacancy", "charge": 0}, "method": {"name": "r²SCAN supercell, relaxed in a fixed cell", "program": "dft", "known_error": "In 25 pure metals the vacancy's energy was 0.3 eV from the measured one on average and up to 1.1 eV off; no alloy or metallic compound was checked, and of magnetic compounds only two oxides, whose O vacancies were 0.3 and 0.9 eV too high."}, "notes": ["It is in an antiferromagnetic supercell of 48 atoms that repeats every 10.5 Å.", "In the compound the chemical potential of Al is at most its element's, and wherever it is lower, the vacancy costs less by as much.", "The remaining notes are on the crystal's structure and ground state.", "r²SCAN can give a metal moments that are too large, or that the real one lacks, and can choose the wrong order.", "r²SCAN's large moments on Mn made several metals' volumes over 5% too large in our tests."], "caution": "The crystal's structure or ground state is in some doubt; see the notes after the results.", "values": {"formation_energy_with_its_atom_put_in_its_element_eV": 2.51, "the_same_with_no_atom_moved_eV": 2.63, "element_as": "fcc Al (space group Fm-3m)", "change_of_net_moment_muB": 0.0}, "structure": {"cell": {"a": 5.238, "b": 5.385, "c": 7.494}, "sites": [["Sc", "4e", 0, 0.25, 0.6229], ["Mn", "4c", 0.25, 0.25, 0.25], ["Al", "4a", 0, 0, 0]], "relaxed_in": "r²SCAN", "starting_structure": "a calculated one from the Alexandria database"}, "ground_state": {"method": "r²SCAN", "program": "dft", "energy_above_hull_meV_per_atom": 12, "magnetic_order": "antiferromagnetic"}, "notes_on_the_results": {"notes": ["Relaxing moves the nearest atoms: 4 Mn by 0.06 Å inwards; 2 Al by 0.02 Å inwards; 6 Sc by 0.07 Å outwards on average.", "A learned potential (PET-OMat) gave DFT its first guess, and found no other low minimum by pushing the atoms around this vacancy.", "The remaining notes are on the crystal's structure and ground state.", "The crystal lies 12 meV per atom above another structure of this formula, one from our own calculations in space group P4_122.", "Against the structure on which the magnetic orders were first compared, the lowest one's relaxation strains the crystal by up to 3.7%."]}, "run_times": {"this_property": ["The learned potential PET-OMat, relaxations of a supercell with a vacancy (47 atoms, 1 defect position): 27 s on 16 vCPUs (AMD EPYC).", "r²SCAN relaxation in a fixed cell, 2 runs (3×3×3 k-mesh, spin-polarised, 4 steps): 41 s (48 atoms) and 53 s (47 atoms) on 16 vCPUs (AMD EPYC).", "r²SCAN single point, 3 runs (spin-polarised): from 16 s (6 atoms, 1,536 k-points) to 2.9 min (47 atoms, 192 k-points) on 16 vCPUs, summing to 3.9 min.", "r²SCAN single point (6 atoms, 6×6×6 k-mesh, spin-polarised): 16 s on 4 vCPUs (Intel Xeon).", "Together these used 96 vCPU-minutes.", "Its runs, timed or not, include those on the perfect crystal, but not any shared ones behind its element's energy."]}}